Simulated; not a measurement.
{"material": "amorphous Hf₀.₅Zr₀.₅O₁.₇₁N₀.₁₉ on Si", "family": "amorphous insulators on silicon, germanium and other cubic channels", "design": {"channel": "Si", "host": "Hf", "guest": "Zr", "share": 0.5, "nitrogen": 0.1}, "what": "one periodic stack of amorphous Hf₀.₅Zr₀.₅O₁.₇₁N₀.₁₉ and Si(001), with two interfaces", "formula": "Hf19Zr19N8O80Si88", "method": "A stack is periodic, with two abrupt interfaces on Si(001), and has no native oxide, interlayer, hydrogen or fixed charge. The insulator has just enough extra anions to take the electrons of the faces' cut bonds. The insulator was melted and quenched between the faces by the learned potential PET-MAD, with every mass set to 25 u, under restraints that keep the channel whole, its back bonds free of anions, the anions apart and the film unpolarised. Then r²SCAN relaxed it for up to about eight steps at one k-point, with the channel's inner planes held, and lined up the two sides by the potentials at their atoms. The insulator's edges are medians over 6 cells of the glass alone, which PET-MAD quenched and r²SCAN relaxed. They are from PBE0 with 1/ε∞ of exact exchange, in one snapshot of PET-MAD's zero-point and 300 K vibrations. The channel's edges are HSE06's at r²SCAN's lattice, with the valence edge raised as spin–orbit coupling raises r²SCAN's. The code is our DFT code, but for the channel's lattice and spin–orbit shift and the glass's ε∞, which are VASP's.", "check_against_measurements": {"summary": "This method failed its check, against internal photoemission from one group on 12 channels and photoemission from seven groups on silicon. Between channels, a change in the insulator's conduction edge over the channel's valence edge was 0.68 eV off (root mean square), where 0.5 was allowed and predicting no change gives 0.70. A change of insulator was 0.69 eV off for electrons, against 0.64, and 0.87 for holes, against 0.92. Without silica, both were about twice as far off as predicting no change. Against internal photoemission, the conduction edges of insulators other than silica lay 0.5 eV too low on silicon, on average, and 0.5 eV too high on germanium. Barriers for holes were 0.7 eV too high on average, and Al₂O₃'s and HfO₂'s on silicon 0.9 to 2.3 eV too high. Nine of the alloy channels weren't compared, SiGe among them. The channel's gap, which the barrier for electrons subtracts, is unchecked, as are the density, the permittivity and the bonds.", "properties": {}}, "caveats": ["The potential feels no long-range field, and it sets where the ions near the interface end up, and so the interface's dipole. Melting eight pairs again in r²SCAN moved their mean barriers by up to 0.7 eV, and the standard errors leave that out.", "A stack has a gap if r²SCAN gives it over 0.3 eV at its one k-point. The others are averaged in, and the mean is unsound if they are the majority.", "By our own rule, a cell is partly crystallised if its cations' strongest Bragg peak is over half a perfect crystal's. Glassy ones have 0.15 to 0.4 of it, and some lie between.", "The hybrid's gaps of these glasses can miss those of real films by about 2 eV either way. Silica's is 9.9 eV against a measured 8.9 (Afanas'ev and Stesmans, 2000)."], "against_photoemission": "This very pair wasn't compared. In the check's Al₂Hf₂O₇ on Si, the insulator's conduction edge over the channel's valence edge is 0.76 eV below one group's measured value, and the barrier for holes is 1.77 eV above one group's measured value. In the check's HfO₂ on Si, the insulator's conduction edge over the channel's valence edge is 0.65 eV below the median of 3 series of measurements (whose values span 0.1 eV), and the barrier for holes is 1.12 eV above the median of 6 series of measurements (whose values span 0.6 eV). In the check's Hf₀.₇Si₀.₃O₂ on Si, the insulator's conduction edge over the channel's valence edge is 0.37 eV below the median of 2 series of measurements (whose values span 0.5 eV), and the barrier for holes is 1.20 eV above the median of 2 series of measurements (whose values span 0.6 eV). In the check's Hf₀.₉Si₀.₁O₂ on Si, the insulator's conduction edge over the channel's valence edge is 0.25 eV below one group's measured value, and the barrier for holes is 0.63 eV above one group's measured value. In the check's ZrO₂ on Si, the insulator's conduction edge over the channel's valence edge is 0.57 eV below the median of 3 series of measurements (whose values span 1.0 eV), and the barrier for holes is 0.30 eV above the median of 3 series of measurements (whose values span 0.6 eV). Nitrogen moves the valence edge, and this design may miss by another amount.", "this_stack": {"electron_barrier_ev": 0.807, "hole_barrier_ev": 2.958, "r2scan_gap_at_one_k_point_ev": 1.226}, "mean_of_all_stacks": {"electron_barrier_ev": 0.899, "hole_barrier_ev": 2.864, "percent_with_a_gap": 100.0}, "partly_crystallised": false, "strongest_bragg_peak_of_the_cations": 0.369, "mean_atom_of_the_channel_faces": {"bonds_to_insulator_anions": 2.062, "bonds_to_insulator_cations": 0.0, "bonds_along_the_face": 0.0, "share_with_under_four_bonds": 0.0}, "largest_force_left_ev_angstrom": 0.205, "quench_ps": 13.8, "structure_from_learned_potential": {"lattice_angstrom": [[10.88, 0.0, 0.0], [0.0, 10.88, 0.0], [0.0, 0.0, 30.447]], "sites_fractional": [["Si", 0.9778, 0.9671, 0.4492], ["Si", 0.2785, 0.2577, 0.4482], ["Si", 0.0187, 0.5173, 0.4443], ["Si", 0.2218, 0.7308, 0.4465], ["Si", 0.517, 0.0203, 0.4467], ["Si", 0.7136, 0.2401, 0.4546], ["Si", 0.4764, 0.4768, 0.4478], ["Si", 0.7719, 0.7574, 0.4429], ["Si", 0.1269, 0.365, 0.4057], ["Si", 0.3792, 0.1234, 0.3997], ["Si", 0.1212, 0.8743, 0.4007], ["Si", 0.3734, 0.6259, 0.4051], ["Si", 0.6224, 0.3755, 0.4029], ["Si", 0.8718, 0.1295, 0.4112], ["Si", 0.6227, 0.8712, 0.4046], ["Si", 0.88, 0.6218, 0.3976], ["Si", 0.9964, 0.246, 0.3609], ["Si", 0.2494, 0.9993, 0.3574], ["Si", 0.0014, 0.7506, 0.3549], ["Si", 0.2484, 0.4972, 0.3594], ["Si", 0.5013, 0.2514, 0.3563], ["Si", 0.7506, 0.0027, 0.3608], ["Si", 0.4982, 0.7489, 0.359], ["Si", 0.7479, 0.4975, 0.3573], ["Si", 0.125, 0.125, 0.3127], ["Si", 0.375, 0.375, 0.3127], ["Si", 0.125, 0.625, 0.3127], ["Si", 0.375, 0.875, 0.3127], ["Si", 0.625, 0.125, 0.3127], ["Si", 0.875, 0.375, 0.3127], ["Si", 0.625, 0.625, 0.3127], ["Si", 0.875, 0.875, 0.3127], ["Si", 0.0, 0.0, 0.268], ["Si", 0.25, 0.25, 0.268], ["Si", 0.0, 0.5, 0.268], ["Si", 0.25, 0.75, 0.268], ["Si", 0.5, 0.0, 0.268], ["Si", 0.75, 0.25, 0.268], ["Si", 0.5, 0.5, 0.268], ["Si", 0.75, 0.75, 0.268], ["Si", 0.125, 0.375, 0.2233], ["Si", 0.375, 0.125, 0.2233], ["Si", 0.125, 0.875, 0.2233], ["Si", 0.375, 0.625, 0.2233], ["Si", 0.625, 0.375, 0.2233], ["Si", 0.875, 0.125, 0.2233], ["Si", 0.625, 0.875, 0.2233], ["Si", 0.875, 0.625, 0.2233], ["Si", 0.0, 0.25, 0.1787], ["Si", 0.25, 0.0, 0.1787], ["Si", 0.0, 0.75, 0.1787], ["Si", 0.25, 0.5, 0.1787], ["Si", 0.5, 0.25, 0.1787], ["Si", 0.75, 0.0, 0.1787], ["Si", 0.5, 0.75, 0.1787], ["Si", 0.75, 0.5, 0.1787], ["Si", 0.125, 0.125, 0.134], ["Si", 0.375, 0.375, 0.134], ["Si", 0.125, 0.625, 0.134], ["Si", 0.375, 0.875, 0.134], ["Si", 0.625, 0.125, 0.134], ["Si", 0.875, 0.375, 0.134], ["Si", 0.625, 0.625, 0.134], ["Si", 0.875, 0.875, 0.134], ["Si", 0.0041, 0.9991, 0.0878], ["Si", 0.247, 0.25, 0.0885], ["Si", 0.0003, 0.5024, 0.0887], ["Si", 0.2465, 0.749, 0.087], ["Si", 0.5034, 0.9995, 0.089], ["Si", 0.7518, 0.2449, 0.0878], ["Si", 0.4985, 0.5015, 0.0883], ["Si", 0.7489, 0.7488, 0.0917], ["Si", 0.1176, 0.3724, 0.0432], ["Si", 0.3714, 0.1191, 0.045], ["Si", 0.1226, 0.8734, 0.04], ["Si", 0.3732, 0.6242, 0.0415], ["Si", 0.6256, 0.3741, 0.0448], ["Si", 0.8783, 0.1189, 0.042], ["Si", 0.6323, 0.8711, 0.0463], ["Si", 0.8707, 0.6304, 0.0467], ["Si", 0.0016, 0.2429, 0.9957], ["Si", 0.2777, 0.9745, 0.9975], ["Si", 0.9677, 0.7667, 0.9977], ["Si", 0.2643, 0.4733, 0.9999], ["Si", 0.4792, 0.2634, 0.0036], ["Si", 0.7715, 0.9711, 0.9986], ["Si", 0.4918, 0.7684, 0.0012], ["Si", 0.7673, 0.4878, 0.0024], ["O", 0.2501, 0.7889, 0.4953], ["O", 0.9608, 0.2421, 0.6291], ["N", 0.2309, 0.2499, 0.8848], ["O", 0.9751, 0.2467, 0.9401], ["O", 0.236, 0.5104, 0.8634], ["Zr", 0.4077, 0.7845, 0.6531], ["O", 0.3175, 0.6015, 0.7721], ["Zr", 0.8733, 0.6107, 0.5304], ["O", 0.9075, 0.1235, 0.7626], ["O", 0.4831, 0.0337, 0.5949], ["O", 0.6857, 0.0498, 0.9649], ["O", 0.8593, 0.6578, 0.7828], ["Hf", 0.3767, 0.3463, 0.9132], ["Zr", 0.1415, 0.6312, 0.9133], ["N", 0.2186, 0.3117, 0.791], ["O", 0.8382, 0.8654, 0.7267], ["O", 0.9917, 0.2259, 0.8513], ["Hf", 0.5853, 0.5284, 0.7435], ["O", 0.5341, 0.4966, 0.8059], ["O", 0.0987, 0.8015, 0.6798], ["O", 0.3298, 0.6227, 0.6702], ["O", 0.3754, 0.3697, 0.9874], ["Zr", 0.899, 0.5988, 0.8455], ["O", 0.6314, 0.9388, 0.7793], ["O", 0.3981, 0.8814, 0.9894], ["O", 0.6448, 0.8355, 0.5405], ["O", 0.4823, 0.5056, 0.585], ["O", 0.4845, 0.7299, 0.8667], ["O", 0.871, 0.3778, 0.9897], ["O", 0.7489, 0.4931, 0.8647], ["Zr", 0.7604, 0.5362, 0.6237], ["Zr", 0.0819, 0.2413, 0.6766], ["Hf", 0.7947, 0.2566, 0.7425], ["O", 0.2155, 0.3628, 0.6853], ["Hf", 0.7586, 0.8194, 0.7944], ["O", 0.4829, 0.4933, 0.8916], ["O", 0.579, 0.8585, 0.6695], ["Hf", 0.8483, 0.388, 0.9215], ["O", 0.8573, 0.6137, 0.6853], ["O", 0.1709, 0.786, 0.5994], ["Zr", 0.9965, 0.7442, 0.6203], ["O", 0.1021, 0.812, 0.7707], ["Hf", 0.6306, 0.9062, 0.5983], ["O", 0.7507, 0.7411, 0.862], ["Zr", 0.1465, 0.972, 0.635], ["O", 0.9823, 0.7509, 0.5469], ["Hf", 0.11, 0.3699, 0.844], ["O", 0.0334, 0.6715, 0.964], ["O", 0.1212, 0.6224, 0.4575], ["Zr", 0.6204, 0.6242, 0.9051], ["Hf", 0.2593, 0.1375, 0.8193], ["O", 0.1252, 0.0372, 0.7923], ["Zr", 0.2643, 0.4323, 0.7428], ["O", 0.1119, 0.5583, 0.7287], ["Zr", 0.3772, 0.6061, 0.8365], ["O", 0.2252, 0.0047, 0.5669], ["O", 0.7451, 0.4423, 0.7448], ["Zr", 0.8695, 0.872, 0.8976], ["O", 0.7372, 0.6751, 0.4865], ["O", 0.726, 0.2695, 0.8964], ["N", 0.7204, 0.2316, 0.8046], ["O", 0.7594, 0.0208, 0.8781], ["Hf", 0.7307, 0.7603, 0.6906], ["O", 0.5254, 0.5164, 0.4977], ["O", 0.2583, 0.1844, 0.494], ["O", 0.4526, 0.2987, 0.6386], ["Zr", 0.2082, 0.7221, 0.7282], ["Hf", 0.5889, 0.3796, 0.5474], ["O", 0.7103, 0.3119, 0.502], ["Hf", 0.1331, 0.8648, 0.5367], ["O", 0.8715, 0.8621, 0.458], ["O", 0.6047, 0.5622, 0.669], ["O", 0.2186, 0.1528, 0.6389], ["N", 0.0057, 0.738, 0.8732], ["O", 0.5506, 0.7205, 0.9549], ["Hf", 0.3695, 0.0964, 0.5359], ["N", 0.8657, 0.8662, 0.9688], ["O", 0.2741, 0.7363, 0.9318], ["Zr", 0.6285, 0.3519, 0.8424], ["O", 0.9935, 0.4784, 0.8909], ["Hf", 0.8587, 0.1152, 0.8304], ["O", 0.1215, 0.146, 0.9852], ["O", 0.0468, 0.9802, 0.496], ["O", 0.929, 0.5674, 0.5985], ["O", 0.4458, 0.9879, 0.4927], ["O", 0.7069, 0.3541, 0.6046], ["Zr", 0.4788, 0.9657, 0.7461], ["Hf", 0.933, 0.524, 0.7404], ["O", 0.7436, 0.0464, 0.6002], ["O", 0.4798, 0.0962, 0.7025], ["O", 0.7307, 0.1903, 0.6878], ["O", 0.4896, 0.253, 0.8683], ["O", 0.3746, 0.3708, 0.4585], ["Hf", 0.4408, 0.4746, 0.6481], ["O", 0.9805, 0.9224, 0.6125], ["Hf", 0.7861, 0.1994, 0.6274], ["O", 0.3707, 0.8197, 0.7259], ["Zr", 0.6098, 0.1105, 0.9101], ["O", 0.9887, 0.4722, 0.8041], ["O", 0.0636, 0.0576, 0.694], ["O", 0.7677, 0.7585, 0.6247], ["Zr", 0.5694, 0.6697, 0.54], ["O", 0.4958, 0.9824, 0.8954], ["O", 0.3966, 0.0595, 0.7913], ["O", 0.2564, 0.7621, 0.8447], ["Zr", 0.356, 0.866, 0.8956], ["O", 0.4968, 0.2277, 0.9507], ["N", 0.9036, 0.9242, 0.8129], ["Zr", 0.1223, 0.1204, 0.9189], ["O", 0.254, 0.998, 0.9447], ["O", 0.4724, 0.2457, 0.5449], ["Hf", 0.9947, 0.9627, 0.7475], ["O", 0.9532, 0.3447, 0.7179], ["O", 0.3217, 0.9419, 0.6539], ["Hf", 0.1031, 0.8781, 0.8363], ["O", 0.4442, 0.4329, 0.7186], ["O", 0.622, 0.1215, 0.4602], ["O", 0.0117, 0.9893, 0.8887], ["N", 0.7071, 0.5647, 0.5615], ["O", 0.2296, 0.4829, 0.9475], ["O", 0.9502, 0.4887, 0.4912], ["N", 0.7317, 0.5275, 0.9496], ["Hf", 0.4046, 0.1268, 0.6458], ["O", 0.2366, 0.9928, 0.8646], ["O", 0.489, 0.7557, 0.5953], ["O", 0.6375, 0.7043, 0.7456]]}, "structure_after_r2scan": {"lattice_angstrom": [[10.88, 0.0, 0.0], [0.0, 10.88, 0.0], [0.0, 0.0, 30.447]], "sites_fractional": [["Si", 0.9752, 0.9696, 0.4483], ["Si", 0.2763, 0.2625, 0.447], ["Si", 0.0143, 0.5231, 0.4442], ["Si", 0.2182, 0.7341, 0.4465], ["Si", 0.5143, 0.0256, 0.4458], ["Si", 0.7088, 0.2448, 0.4545], ["Si", 0.4731, 0.4807, 0.4479], ["Si", 0.7688, 0.7622, 0.4418], ["Si", 0.1229, 0.369, 0.4064], ["Si", 0.3769, 0.1275, 0.3993], ["Si", 0.1195, 0.8775, 0.4008], ["Si", 0.3714, 0.6301, 0.4057], ["Si", 0.6197, 0.3795, 0.4033], ["Si", 0.8693, 0.1335, 0.4121], ["Si", 0.6193, 0.875, 0.4045], ["Si", 0.8765, 0.6251, 0.3974], ["Si", 0.996, 0.2468, 0.3608], ["Si", 0.2496, 1.0, 0.3571], ["Si", 0.0017, 0.7511, 0.3549], ["Si", 0.2479, 0.4983, 0.3596], ["Si", 0.5019, 0.2529, 0.3561], ["Si", 0.7508, 0.0042, 0.3608], ["Si", 0.498, 0.7497, 0.3587], ["Si", 0.7475, 0.4978, 0.357], ["Si", 0.125, 0.125, 0.3127], ["Si", 0.375, 0.375, 0.3127], ["Si", 0.125, 0.625, 0.3127], ["Si", 0.375, 0.875, 0.3127], ["Si", 0.625, 0.125, 0.3127], ["Si", 0.875, 0.375, 0.3127], ["Si", 0.625, 0.625, 0.3127], ["Si", 0.875, 0.875, 0.3127], ["Si", 0.0, 0.0, 0.268], ["Si", 0.25, 0.25, 0.268], ["Si", 0.0, 0.5, 0.268], ["Si", 0.25, 0.75, 0.268], ["Si", 0.5, 0.0, 0.268], ["Si", 0.75, 0.25, 0.268], ["Si", 0.5, 0.5, 0.268], ["Si", 0.75, 0.75, 0.268], ["Si", 0.125, 0.375, 0.2233], ["Si", 0.375, 0.125, 0.2233], ["Si", 0.125, 0.875, 0.2233], ["Si", 0.375, 0.625, 0.2233], ["Si", 0.625, 0.375, 0.2233], ["Si", 0.875, 0.125, 0.2233], ["Si", 0.625, 0.875, 0.2233], ["Si", 0.875, 0.625, 0.2233], ["Si", 0.0, 0.25, 0.1787], ["Si", 0.25, 0.0, 0.1787], ["Si", 0.0, 0.75, 0.1787], ["Si", 0.25, 0.5, 0.1787], ["Si", 0.5, 0.25, 0.1787], ["Si", 0.75, 0.0, 0.1787], ["Si", 0.5, 0.75, 0.1787], ["Si", 0.75, 0.5, 0.1787], ["Si", 0.125, 0.125, 0.134], ["Si", 0.375, 0.375, 0.134], ["Si", 0.125, 0.625, 0.134], ["Si", 0.375, 0.875, 0.134], ["Si", 0.625, 0.125, 0.134], ["Si", 0.875, 0.375, 0.134], ["Si", 0.625, 0.625, 0.134], ["Si", 0.875, 0.875, 0.134], ["Si", 0.0055, 0.9995, 0.0876], ["Si", 0.2485, 0.2494, 0.0881], ["Si", 0.0009, 0.5022, 0.0885], ["Si", 0.2481, 0.7485, 0.0869], ["Si", 0.504, 0.9993, 0.089], ["Si", 0.754, 0.2444, 0.0879], ["Si", 0.4999, 0.5003, 0.0885], ["Si", 0.7487, 0.7492, 0.0914], ["Si", 0.1209, 0.374, 0.0425], ["Si", 0.3746, 0.1194, 0.044], ["Si", 0.1265, 0.8752, 0.0396], ["Si", 0.3768, 0.6243, 0.0414], ["Si", 0.6289, 0.3746, 0.0449], ["Si", 0.8825, 0.1218, 0.0412], ["Si", 0.6341, 0.8742, 0.0455], ["Si", 0.8711, 0.6305, 0.0463], ["Si", 0.0083, 0.2448, 0.9946], ["Si", 0.282, 0.9757, 0.9964], ["Si", 0.9706, 0.7688, 0.999], ["Si", 0.271, 0.4724, 0.9997], ["Si", 0.4857, 0.2633, 0.0035], ["Si", 0.7767, 0.9734, 0.9984], ["Si", 0.495, 0.7689, 0.001], ["Si", 0.7695, 0.4866, 0.0017], ["O", 0.2471, 0.7899, 0.4961], ["O", 0.9817, 0.2592, 0.6224], ["N", 0.2471, 0.2646, 0.8827], ["O", 0.9851, 0.2547, 0.9387], ["O", 0.2343, 0.5315, 0.8599], ["Zr", 0.4276, 0.7986, 0.6565], ["O", 0.3293, 0.6128, 0.7719], ["Zr", 0.8663, 0.6198, 0.5288], ["O", 0.9257, 0.132, 0.7614], ["O", 0.4907, 0.04, 0.5923], ["O", 0.6996, 0.0515, 0.9618], ["O", 0.8692, 0.6684, 0.781], ["Hf", 0.3942, 0.3502, 0.9128], ["Zr", 0.1437, 0.6328, 0.9148], ["N", 0.2297, 0.3263, 0.7882], ["O", 0.856, 0.8798, 0.7263], ["O", 0.0162, 0.2258, 0.849], ["Hf", 0.6027, 0.5366, 0.7402], ["O", 0.5522, 0.5058, 0.8031], ["O", 0.1188, 0.8576, 0.6917], ["O", 0.3393, 0.6443, 0.6737], ["O", 0.3814, 0.3685, 0.9862], ["Zr", 0.9088, 0.6073, 0.8438], ["O", 0.6509, 0.9507, 0.7782], ["O", 0.3999, 0.8794, 0.9867], ["O", 0.6415, 0.8411, 0.5382], ["O", 0.476, 0.5108, 0.5861], ["O", 0.4975, 0.7388, 0.8671], ["O", 0.8746, 0.3787, 0.9884], ["O", 0.7584, 0.501, 0.8637], ["Zr", 0.7571, 0.5408, 0.6228], ["Zr", 0.1033, 0.2671, 0.6695], ["Hf", 0.8221, 0.2655, 0.7376], ["O", 0.2456, 0.3926, 0.6771], ["Hf", 0.7809, 0.8357, 0.7941], ["O", 0.4851, 0.5034, 0.8899], ["O", 0.5968, 0.8793, 0.6684], ["Hf", 0.857, 0.3929, 0.92], ["O", 0.8713, 0.6345, 0.6816], ["O", 0.1536, 0.7995, 0.6021], ["Zr", 0.9772, 0.7613, 0.6158], ["O", 0.1081, 0.8119, 0.7737], ["Hf", 0.6391, 0.917, 0.5953], ["O", 0.7663, 0.7499, 0.8611], ["Zr", 0.1506, 0.9839, 0.6376], ["O", 0.9703, 0.7694, 0.5474], ["Hf", 0.1231, 0.3818, 0.842], ["O", 0.0355, 0.6742, 0.9645], ["O", 0.1166, 0.6273, 0.4583], ["Zr", 0.6275, 0.6294, 0.9048], ["Hf", 0.2704, 0.1508, 0.8173], ["O", 0.1525, 0.04, 0.7864], ["Zr", 0.2748, 0.4502, 0.741], ["O", 0.1249, 0.5774, 0.7258], ["Zr", 0.3848, 0.6219, 0.8367], ["O", 0.2245, 0.0092, 0.566], ["O", 0.7643, 0.4524, 0.7381], ["Zr", 0.8807, 0.8794, 0.8987], ["O", 0.7312, 0.6796, 0.4853], ["O", 0.7497, 0.2688, 0.8901], ["N", 0.7399, 0.2486, 0.7992], ["O", 0.7711, 0.0233, 0.8745], ["Hf", 0.7462, 0.7805, 0.6904], ["O", 0.5192, 0.5197, 0.4986], ["O", 0.2563, 0.1877, 0.4928], ["O", 0.4744, 0.3046, 0.6382], ["Zr", 0.2253, 0.7409, 0.731], ["Hf", 0.5836, 0.3846, 0.5482], ["O", 0.7032, 0.3164, 0.5021], ["Hf", 0.1324, 0.8729, 0.5362], ["O", 0.8705, 0.8635, 0.4586], ["O", 0.6064, 0.5631, 0.667], ["O", 0.2372, 0.1652, 0.6363], ["N", 0.0178, 0.745, 0.8721], ["O", 0.5582, 0.7205, 0.9554], ["Hf", 0.3669, 0.1018, 0.5348], ["N", 0.8715, 0.8682, 0.9695], ["O", 0.2786, 0.7416, 0.9261], ["Zr", 0.6433, 0.3613, 0.8386], ["O", 0.0001, 0.4844, 0.8891], ["Hf", 0.8706, 0.1278, 0.8282], ["O", 0.1286, 0.1491, 0.9829], ["O", 0.0453, 0.9835, 0.4954], ["O", 0.9227, 0.5776, 0.5953], ["O", 0.4422, 0.9924, 0.4918], ["O", 0.7185, 0.3594, 0.6022], ["Zr", 0.4948, 0.9856, 0.7482], ["Hf", 0.9473, 0.5398, 0.738], ["O", 0.7489, 0.0605, 0.5935], ["O", 0.4899, 0.1065, 0.7014], ["O", 0.7609, 0.1982, 0.6824], ["O", 0.5102, 0.2621, 0.8684], ["O", 0.3712, 0.3751, 0.4589], ["Hf", 0.431, 0.475, 0.6494], ["O", 0.9745, 0.9434, 0.6209], ["Hf", 0.8081, 0.2071, 0.6213], ["O", 0.3868, 0.8416, 0.7284], ["Zr", 0.6253, 0.1168, 0.9077], ["O", 0.9984, 0.4816, 0.8013], ["O", 0.0754, 0.094, 0.6923], ["O", 0.7719, 0.7769, 0.6224], ["Zr", 0.5611, 0.6765, 0.5404], ["O", 0.507, 0.9915, 0.8939], ["O", 0.4192, 0.087, 0.793], ["O", 0.2791, 0.787, 0.8398], ["Zr", 0.364, 0.8805, 0.8949], ["O", 0.5133, 0.2307, 0.9508], ["N", 0.9239, 0.9396, 0.8115], ["Zr", 0.1332, 0.1314, 0.9162], ["O", 0.262, 0.0036, 0.9434], ["O", 0.4652, 0.253, 0.5452], ["Hf", 0.0222, 0.9722, 0.743], ["O", 0.9789, 0.3608, 0.7147], ["O", 0.3318, 0.9485, 0.6509], ["Hf", 0.1133, 0.8885, 0.8358], ["O", 0.4544, 0.4435, 0.719], ["O", 0.6188, 0.1251, 0.4608], ["O", 0.023, 0.9934, 0.8911], ["N", 0.7007, 0.5739, 0.5615], ["O", 0.2367, 0.4877, 0.9473], ["O", 0.9445, 0.4959, 0.4913], ["N", 0.7338, 0.5245, 0.9485], ["Hf", 0.42, 0.1336, 0.6437], ["O", 0.2431, 0.0113, 0.8638], ["O", 0.4946, 0.7656, 0.5965], ["O", 0.6503, 0.7135, 0.7413]]}, "definitions": "The barrier for holes is the channel's valence edge less the insulator's, and that for electrons is the insulator's conduction edge less the channel's. By our own rule, the glass's valence edge passes over one filled level for every 20 anions, which in oxides usually puts it 0.2 to 0.7 eV under the highest, and with nitrogen can put it further. Its conduction edge passes over up to as many empty levels that are spread over fewer than ten atoms.", "run_times": ["r²SCAN and HSE06 on the channel's crystal in our DFT code (8 atoms): 26 s on 16 vCPUs (Intel Xeon).", "melt, quench and vibrations of the glass with PET-MAD, 6 runs (99 atoms): 913 to 2,389 s each on 4 vCPUs (AMD EPYC, Intel Xeon).", "r²SCAN relaxation of the glass in our DFT code, 6 runs (99 atoms): 178 to 610 s each on 16 vCPUs (Intel Xeon).", "levels of the glass in our DFT code, once with HSE06 and twice with dielectric-dependent PBE0, 6 runs (99 atoms): 324 to 1,142 s each on 16 vCPUs (AMD EPYC, Intel Xeon).", "melt and quench of the insulator on the channel with PET-MAD, 10 runs (214 atoms): 568 to 1,308 s each on 16 vCPUs (AMD EPYC, Intel Xeon).", "r²SCAN relaxation of the stack in our DFT code, 10 runs (214 atoms): 130 to 380 s each on 16 vCPUs (AMD EPYC, Intel Xeon)."]}